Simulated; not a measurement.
{"kind": "a ferroelectric domain wall's energy and its barrier to moving", "material": "CuI", "phase": "wurtzite (P6₃mc), whose non-polar parent has flat hexagonal layers. That phase is assumed, and needn't be the stable one, nor switch in practice", "condition": "a bulk crystal strained across its polar axis, by −3% in both directions, with c relaxed, as in a film", "wall": "180° wall on (11-20), the armchair inversion boundary", "method": "Plane-wave PAW DFT at 0 K, with no applied field and no zero-point energy, in our DFT code, whose builds are named with the runs below. The main method is r²SCAN+rVV10, on whose forces the structures were relaxed. The periodic cell has 60 sites and two walls, and is 31 Å long. Its first two vectors are the single domain's, and its third was free, under that domain's own stress, so that the energies are enthalpies. The two domains were joined at a plane and relaxed, from 3 starts. The learned potential PET-MAD then relaxed 15 shaken or shifted copies of one wall, and found no other low form that passed our tests. In these soft halides the lower structures that such a search finds are mostly no single flat wall, as further rows reverse or cations leave their columns, though some are another form of one. So the wall was kept as the plain join relaxed, in every method. The step is a climbing elastic band of 9 images, on which one wall moves by 2.04 Å to its next like place, everywhere at once. PET-MAD relaxed 4 starting paths, and DFT 1 of them, with steps that the potential proposed. All that was done again in r²SCAN and PBEsol, each from its own relaxed crystal. The values in LDA and HSE06 are single points on the main method's structures, stretched to each one's own lattice, which tend to agree better than separate relaxations would. Our DFT code's energies are on a 3×3×1 k-mesh through Γ, where the relaxations had it shifted, at a cutoff of 450 eV (360 in HSE06). Its search for lower electronic states was on for each of those points, which were closed shells, without spin. A real wall moves far more easily, by small nuclei and with the help of heat.", "numerical_checks": "In a few early wurtzites and PbTiO₃, VASP's wall energies and barriers on the same structures lay within 3% of these. In 19 walls a search three times as wide changed no energy by over 0.1%, and lowered no barrier by over 3.4 mJ/m² (7%). In short cells of 17 wurtzites and PbTiO₃ the RPA's wall energies lay 3 to 14% over r²SCAN's, and its barriers within 9%. In AgI, CuI and CuBr its energies were 25 to 290% higher, and its barriers up to 41%. In nine fluorites its energies lay within 3%, but for the Pbca wall's, which were about 10 mJ/m² (35 to 71%) lower, and its barriers were up to 54% higher. In longer cells GaN's values moved by under 1%, and the energy and barrier of PbTiO₃'s 90° wall by 1.5 and 11%.", "series": ["The 180° wall on (11-20), the armchair inversion boundary, in bulk CuI that is strained across its polar axis, changing the biaxial strain"], "lab_check": "No measured barrier or binding energy was found, nor any directly measured wall energy, so those are unchecked. The main method met five of six marks on walls' structure and gap, which were set beforehand. At GaN's (10-10) wall one domain's Ga layers lie 7.5 pm along c from the other's N layers, against a measured 8 ± 1 (7% less), and the wall expands by 4.7 pm, against 0 ± 4, which is the miss (1.7% of the planes' spacing; Labat et al., doi:10.1021/acsnano.5b03857). That plane is lower than (11-20), as is seen. The gap there is unchanged within 0.4%, where luminescence suggests a fall of 0.55% (arXiv:1607.04036). That met its mark only barely, so small changes of a gap shouldn't be trusted. In GaN with 31% Sc, the steps between facing columns are 2% larger for the metals, and 15% smaller for N, than those imaged in a film that its authors modelled at that share (arXiv:2312.08645).", "doubts": ["Some of these results are doubtful; see the notes after them."], "wall_energy_mJ_per_m2": {"r²SCAN+rVV10": 9.5, "r²SCAN": 18.8, "PBEsol": 11.8, "LDA": 12.9, "HSE06": 69.5}, "lower_structures_that_aren't_counted": "The search, or a dip in a band, lowered the cell by 27 mJ/m² in r²SCAN+rVV10, 18 mJ/m² in r²SCAN and 32 mJ/m² in PBEsol, so the plain join is only metastable there.", "barrier_to_one_step_mJ_per_m2": {"r²SCAN+rVV10": 103.6, "r²SCAN": 93.3, "PBEsol": 110.6, "LDA": 130.7, "HSE06": 63.2}, "frame": "The wall lies in the xy plane, with the domain A above it and B below, and a step moves it upwards, so that B grows. From the non-polar parent, A's cations are shifted against its anions towards +x, and B's towards −x, and at a 90° wall both towards +z as well. A row is a line of atoms along x.", "in_r²SCAN+rVV10": {"single_domain": {"lattice_Å": {"a": 4.084, "c": 7.121}, "tensile_stress_GPa": {"a": -2.7, "c": 0.0}, "change_of_polarisation_as_the_wall_passes_by_Berry_phases_µC_per_cm2": 58.5}, "expansion_across_the_wall_pm": -8, "offset_of_A's_cation_lattice_from_B's_along_x_and_y_pm": [236, 0], "rows_across_the_wall": {"columns": "element, height above the wall (Å), shift along x (Å) from the middle of its three anions in the basal plane and the two along c", "rows": ["Cu -7.1 -1.008", "Cu -7.1 -1.008", "Cu -5.1 -1.012", "Cu -5.1 -1.012", "Cu -3.1 -1.001", "Cu -3.1 -1.001", "Cu -1.0 -1.072", "Cu -1.0 -1.072", "Cu 1.0 1.072", "Cu 1.0 1.072", "Cu 3.1 1.001", "Cu 3.1 1.001", "Cu 5.1 1.012", "Cu 5.1 1.012", "Cu 7.1 1.009", "Cu 7.1 1.009"]}, "bonds_and_charges": {"about": "An ion's neighbours are the counter-ions within 1.27 times the mean of its three shortest bonds.", "in_a_domain": {"Cu": {"ions_by_number_of_neighbours": {"4": 2}, "shortest_mean_longest_bond_Å": [2.552, 2.562, 2.565], "least_and_most_Bader_charge": [0.36, 0.36]}, "I": {"least_and_most_Bader_charge": [-0.36, -0.36]}}, "within_2.9_Å_of_the_wall": {"Cu": {"ions_by_number_of_neighbours": {"4": 4}, "shortest_mean_longest_bond_Å": [2.563, 2.588, 2.626], "least_and_most_Bader_charge": [0.34, 0.34]}, "I": {"least_and_most_Bader_charge": [-0.35, -0.35]}}, "the_same_at_the_top_of_the_step": {"Cu": {"ions_by_number_of_neighbours": {"3": 1, "4": 5}, "shortest_mean_longest_bond_Å": [2.472, 2.564, 2.65], "least_and_most_Bader_charge": [0.34, 0.36]}, "I": {"least_and_most_Bader_charge": [-0.41, -0.33]}}}, "step": {"wall's_area_in_the_cell_Å2": 50.4, "images'_energies_meV": [0, 74, 257, 328, 117, -82, 120, 328, 259, 77, 0], "share_of_the_step's_dipole_by_formal_charges": [0.0, 0.04, 0.14, 0.24, 0.41, 0.5, 0.6, 0.76, 0.86, 0.96, 1.0], "furthest_move": "Cu, by 2.26 Å", "order": "The cell's 2 moving rows go one after another."}}, "in_r²SCAN": {"lattice_Å": {"a": 4.116, "c": 7.155}, "tensile_stress_GPa": {"a": -2.6, "c": 0.0}, "change_of_polarisation_as_the_wall_passes_by_Berry_phases_µC_per_cm2": 57.2}, "in_PBEsol": {"lattice_Å": {"a": 4.062, "c": 7.064}, "tensile_stress_GPa": {"a": -2.8, "c": 0.0}, "change_of_polarisation_as_the_wall_passes_by_Berry_phases_µC_per_cm2": 58.6}, "band_edges": {"about": "On the k-mesh, with the potentials lined up in the middles of the domains.", "r²SCAN+rVV10": {"gap_of_a_single_domain_eV": 1.719, "gap_of_the_cell_with_walls_eV": 1.664, "shifts_of_its_valence_and_conduction_edges_eV": [-0.05, -0.1]}, "HSE06": {"gap_of_a_single_domain_eV": 2.611, "gap_of_the_cell_with_walls_eV": 2.543, "shifts_of_its_valence_and_conduction_edges_eV": [-0.04, -0.11]}}, "structure_in_r²SCAN+rVV10": {"about": "The atoms within 5.5 Å of the plane where the domains were joined, in Å.", "cell": [[7.121, 0.0, 0.0], [0.0, 7.074, 0.0], [0.0, 3.536, 30.474]], "atoms": ["Cu -1.148 2.250 -5.068", "Cu 2.413 4.590 -5.068", "I -0.138 4.608 -5.065", "I 3.423 2.232 -5.065", "Cu -1.131 5.809 -3.023", "Cu 2.430 1.031 -3.024", "I -0.124 1.081 -3.027", "I 3.437 5.759 -3.027", "Cu -1.140 2.215 -0.943", "Cu 2.420 4.624 -0.943", "I -0.143 4.594 -0.991", "I 3.418 2.246 -0.990", "Cu 1.207 5.752 0.941", "Cu 4.768 1.087 0.941", "I 0.209 1.056 0.989", "I 3.770 5.783 0.989", "Cu 1.197 2.271 3.023", "Cu 4.758 4.568 3.022", "I 0.190 4.617 3.025", "I 3.751 2.222 3.025", "Cu 1.214 5.786 5.067", "Cu 4.775 1.053 5.067", "I 0.204 1.069 5.064", "I 3.765 5.769 5.064"]}, "notes_on_the_results": {"doubts": ["The values are those of the plain join, though the search found a lower structure in at least one functional.", "In r²SCAN+rVV10: The band passes a form that lies at least 82 meV below both its ends (20% of its height), which the values leave out.", "In r²SCAN: The band passes a form that lies at least 54 meV below both its ends (15% of its height), which the values leave out.", "In PBEsol: The band passes a form that lies at least 93 meV below both its ends (21% of its height), which the values leave out.", "A barrier is its band's top over that join, and the images can step over a well. "]}, "run_times": ["r²SCAN+rVV10 relaxation of the unit cell in our DFT code, with starts or steps proposed by the learned potential PET-MAD, and its Berry phases, 2 runs (4 atoms): 41 to 233 s each on 8 vCPUs (AMD EPYC, Intel Xeon).", "r²SCAN+rVV10 relaxations and elastic bands of a clean wall in our DFT code, with starts or steps proposed by the learned potential PET-MAD, 2 runs (60 atoms): 842 to 3,149 s each on 16 vCPUs (AMD EPYC, Intel Xeon).", "r²SCAN+rVV10 single points in our DFT code, with a search for lower electronic states (60 atoms): 289 s on 16 vCPUs (Intel Xeon 6975P-C).", "LDA relaxation of the unit cell in our DFT code, with starts or steps proposed by the learned potential PET-MAD, and its Berry phases, 2 runs (4 atoms): 45 to 68 s each on 8 vCPUs (AMD EPYC).", "LDA single points in our DFT code, with a search for lower electronic states (60 atoms): 85 s on 16 vCPUs (Intel Xeon 6975P-C).", "HSE06 relaxation of the unit cell in our DFT code, with starts or steps proposed by the learned potential PET-MAD, 2 runs (4 atoms): 33 to 43 s each on 8 vCPUs (AMD EPYC).", "HSE06 single points in our DFT code, with a search for lower electronic states (60 atoms): 41 s on one H100.", "r²SCAN relaxation of the unit cell in our DFT code, with starts or steps proposed by the learned potential PET-MAD, and its Berry phases, 2 runs (4 atoms): 56 to 236 s each on 8 vCPUs (AMD EPYC, Intel Xeon).", "r²SCAN relaxations and elastic bands of a clean wall in our DFT code, with starts or steps proposed by the learned potential PET-MAD, 2 runs (60 atoms): 972 to 1,545 s each on 16 vCPUs (AMD EPYC).", "r²SCAN single points in our DFT code, with a search for lower electronic states (60 atoms): 305 s on 16 vCPUs (Intel Xeon 6975P-C).", "PBEsol relaxation of the unit cell in our DFT code, with starts or steps proposed by the learned potential PET-MAD, and its Berry phases, 2 runs (4 atoms): 56 to 235 s each on 8 vCPUs (AMD EPYC, Intel Xeon).", "PBEsol relaxations and elastic bands of a clean wall in our DFT code, with starts or steps proposed by the learned potential PET-MAD, 2 runs (60 atoms): 719 to 4,108 s each on 16 vCPUs (AMD EPYC, Intel Xeon).", "PBEsol single points in our DFT code, with a search for lower electronic states (60 atoms): 79 s on 16 vCPUs (Intel Xeon 6975P-C)."]}